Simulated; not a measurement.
{"property": "capture of carriers at a defect's level", "host": "Hf₀.₅Zr₀.₅O₂ in hafnia's polar orthorhombic form, with Hf and Zr in alternate (001) planes", "formula": "HfZrO4", "space_group": "Pc", "defect": "Au on a site of Hf", "symbol": "Au_Hf", "level": "(-4/-5)", "series": ["Capture at the levels of Au_Hf in Hf₀.₅Zr₀.₅O₂ in hafnia's polar orthorhombic form, with Hf and Zr in alternate (001) planes", "Capture at the (-4/-5) level of Au_Hf in Hf₀.₅Zr₀.₅O₂ in hafnia's polar orthorhombic form, with Hf and Zr in alternate (001) planes, alone and with a neighbouring defect", "Capture at the (-4/-5) level of defects on a site of Hf in Hf₀.₅Zr₀.₅O₂ in hafnia's polar orthorhombic form, with Hf and Zr in alternate (001) planes", "Capture at the (-4/-5) level of Au on a cation's site, in several hosts"], "method": "Every value is calculated by DFT, and not measured, in our plane-wave PAW DFT code. Each is under its method's name: the screened hybrid HSE06; DD-r²SCAN, which is r²SCAN with a share of 1/ε∞ = 0.205 of unscreened exact exchange; the middle-range hybrid HISS; or plain r²SCAN, whose gap is too narrow. The cell has 144 sites, on r²SCAN's lattice, with one mean-value k-point and smooth cutoffs centred on 510 eV (HSE06 and HISS) and 540 eV (DD-r²SCAN and r²SCAN). Each charge's start came from a search of many sites, shapes and spins in r²SCAN and HSE06. HSE06 relaxed those starts. To find two states that a downhill path joins, one charge's structure is then given the other charge and relaxed. Each method relaxed both states at those spins, and followed each along the line through the minima, with closed shells kept unpolarised. Lower electronic states were searched for at both minima's structures, and not at the other points. The points take a looser SCF tolerance than the default, which moved a test's energy by under 0.2 meV. Where the carrier leaves its orbital on the defect, the difference of the two curves is extended as a straight line. Levels have Kumagai and Oba's correction (Phys. Rev. B 89, 195205), and count from that method's own band edges. The ions beyond the cell are added, as a second vibration that a point charge displaces, to the relaxation energies, Huang–Rhys factors, light, barriers and cross-sections. Cross-sections follow Alkauskas, Yan and Van de Walle (Phys. Rev. B 90, 075202), on each method's anharmonic curves. All take HSE06's electron–phonon coupling with the bands within 26 meV of the edge, uncorrected for the cell's charge, and a point charge's Sommerfeld factor at HSE06's harmonic mean mass. That analysis is by our own code. There is no spin–orbit coupling, dispersion term, vibrational entropy or narrowing of the gap by vibrations.", "lab_check": {"result": "This kind missed most of the marks that were set before it was compared with measurements. Only its levels passed. The figures are HSE06's, mostly for Si, Ge and GaN, and no gate oxide or silicon nitride was checked.", "levels": "Passed in HSE06 and DD-r²SCAN, and missed in the other two. 55 of 57 were found, and missed by 0.13 eV on average (10% of the gap), and by up to 0.67. DD-r²SCAN's missed by 0.13, HISS's by 0.18 and r²SCAN's by 0.28. Differences within a host missed by 0.14 eV, which is 90% of their mean size, though those over 0.2 eV had the right sign in 93% of pairs. The only three in oxides (Ga₂O₃ and ZnO) were all about 0.4 eV too shallow (34 to 71% of their depth). HSE06's gaps of GaN and AlN are 8% too narrow, and the other hybrids' 5 to 16% too wide. Oxides' gaps may be further off.", "relaxation_energies": "Missed. 20 were too large by 0.17 eV on average (53% of the measured mean), as an offset and not a factor, and the other hybrids' were larger still. In GaN about 0.07 eV of that comes from how the measured ones are defined. Changes within a host were good to 28%, and those over 0.1 eV had the right sign in 96% of pairs. Ten phonon energies were 37% too low, largely as they leave out the ions beyond the cell.", "light": "Missed. All 16 energies were too low, by 0.45 eV on average (17%; DD-r²SCAN's missed by 12% and HISS's by 11%) and by up to 1.3 in ZnO, though changes over 0.2 eV within a host all had the right sign. Ten widths in GaN were within 11% on average, but their order was unreliable.", "cross_sections": "Missed badly. 30 of 44 got a value. The 16 that release under three times their relaxation energy were off by a median factor of 10, and by up to 10⁵. The other 14 were off by a median factor of about 6,000, and by up to 10¹⁰ or more, nearly all too low, as were all 7 at attractive centres.", "barriers": "Missed. The cross-sections' own had a value for only 11, which missed by 0.02 eV on average, or as much as their size. Of the 16 classical barriers on the curves, 8 were under 0.1 eV, and the rest were 0.12 to 2.3 eV. So a high barrier or a small cross-section here doesn't show that the real capture is slow."}, "known_error": "A random sample, of 69 levels of 25 defects, was repeated in HSE06 in a cell about twice as large, at one k-point. In gaps over 2 eV the levels moved by 0.3% of the gap on average, the relaxation energies by 1.5% of their mean and the barriers by 5% of theirs. In narrower gaps those were 1.3%, 7% and 27%, the last mostly in a few cases. Cross-sections typically moved under twofold, but at worst by over 10⁵ (in Ge). By the later, fuller set of those repeats, about one in nine distances between the minima, and one in seven Huang–Rhys factors, moved by 10% or more. Searching 26 crossings in all coordinates changed their barriers by about 20% of their mean, and lowered 5 by over 0.1 eV. In a small cell, VASP's HSE06 repeated 172 sums of the two relaxation energies to 0.3% of their mean in the wider gaps, and to 0.5% in the narrower. In one more it ended in another electronic state, and was 55% higher. A barrier that rests on an extended curve is rough. Searching 47 defects again, with three times the random moves, found a state that was over 0.1 eV lower at 5 of their 154 stable charges (3%), all in oxides.", "definitions": "Q is the mass-weighted distance along the straight line from the higher charge's minimum (x = 0) to the lower's (x = 1). A charge's relaxation energy is its energy at the other's structure above its own minimum. Its phonon energy is from the cell's curvature along Q about that minimum, and its Huang–Rhys factor counts the phonons in its relaxation. A barrier on the curves is the least classical energy at which the two states meet, with the carrier at its band's edge. Tunnelling or a crossing off the line can make a real activation energy far lower, and a repulsive centre's field adds to it. Marcus's is (released − λ)²/4λ, for the mean relaxation energy λ, where the two are within twofold. A capture is inverted if it releases more than the final charge's relaxation energy. Light's energies are vertical ones, between the level and that band's edge. They're given where they lie in the gap and both charges keep the carrier on the defect, and don't show that it glows. A width is at half height, for a Gaussian. It takes one vibration along the line for all those in the cell, and so is narrower than they would give wherever soft and stiff ones both take part. A cross-section is for direct capture by many phonons alone, into one final structure, and is the coefficient over √(3kT/m), with the density-of-states mass. It leaves out capture through excited or hydrogen-like states, other vibrations, Auger capture and light, so a real one can be far larger. The carrier is taken to be in its band, though many oxides trap holes by themselves. A host's atom between the sites, with an empty site beside it, has sometimes just swung aside by about 1 Å, with its bonds whole. A small v is a vacancy.", "notes_with_values_in_HSE06_unless_they_name_another_method": ["In this host HSE06 traps a hole with no defect, about 0.35 eV from its band's edge. So a defect binds one only by as much as its level is deeper than that.", "Some of these results are doubtful; see the notes after them."], "band_gap_eV": {"HSE06": 5.62, "DD-r²SCAN": 6.33, "HISS": 6.49, "r²SCAN": 4.47}, "level_above_valence_band_eV": {"HSE06": 3.67, "DD-r²SCAN": 4.03, "HISS": 4.4, "r²SCAN": 2.8}, "distance_between_the_minima_u½Å": {"HSE06": 3.88, "DD-r²SCAN": 4.13, "HISS": 4.1, "r²SCAN": 4.02}, "longest_move_of_an_atom_Å": {"HSE06": 0.22, "DD-r²SCAN": 0.24, "HISS": 0.24, "r²SCAN": 0.24}, "part_of_each_relaxation_energy_from_ions_beyond_the_cell_eV": 0.29, "states": [{"charge": -4, "net_spin_μB": 1, "structure_in_HSE06": "One O lies between the sites, with 2 Zr at 2.05 to 2.13 Å, 1 Hf at 2.06 Å and 4 O at 2.33 to 2.62 Å. One Au lies 0.97 Å from a 7-fold site of Hf, with 4 O at 2.17 to 2.66 Å and 1 Hf at 2.83 Å. A 3-fold site of O is empty, 1.68 Å from the O and 1.32 Å from the Au. Those two atoms are 2.96 Å apart. Of the host's other atoms, these have drawn together: O–Hf from 3.28 to 2.24 Å and O–Hf from 3.44 to 2.74 Å.", "relaxation_energy_eV": {"HSE06": 1.04, "DD-r²SCAN": 1.08, "HISS": 1.13, "r²SCAN": 0.98}, "phonon_energy_meV": {"HSE06": 21, "DD-r²SCAN": 20, "HISS": 20, "r²SCAN": 19}, "Huang_Rhys_factor": {"HSE06": 40.0, "DD-r²SCAN": 44.0, "HISS": 45.0, "r²SCAN": 40.0}}, {"charge": -5, "net_spin_μB": 0, "structure_in_HSE06": "One O lies between the sites, with 2 Zr at 2.07 to 2.08 Å, 1 Hf at 2.08 Å and 4 O at 2.30 to 2.61 Å. One Au lies between the sites, with 5 O at 2.38 to 2.94 Å, 1 Hf at 2.69 Å and 2 Zr at 2.89 to 2.92 Å. A 3-fold site of O is empty, 1.85 Å from the O and 1.11 Å from the Au. The two empty sites are 2.14 Å apart. Those two atoms are 2.94 Å apart. Of the host's other atoms, these have drawn together: O–Hf from 3.28 to 2.20 Å and O–Hf from 3.44 to 2.70 Å.", "relaxation_energy_eV": {"HSE06": 1.1, "DD-r²SCAN": 1.15, "HISS": 1.19, "r²SCAN": 1.07}, "phonon_energy_meV": {"HSE06": 22, "DD-r²SCAN": 21, "HISS": 22, "r²SCAN": 21}, "Huang_Rhys_factor": {"HSE06": 41.0, "DD-r²SCAN": 44.0, "HISS": 45.0, "r²SCAN": 42.0}}], "electron_capture": {"reaction": "Au_Hf(-4) + e⁻ → Au_Hf(-5)", "centre": "repulsive", "energy_released_eV": {"HSE06": 1.95, "DD-r²SCAN": 2.3, "HISS": 2.1, "r²SCAN": 1.66}, "barrier_on_the_curves_eV": {"r²SCAN": 0.08}, "Marcus's_barrier_eV": {"HSE06": 0.18, "DD-r²SCAN": 0.31, "HISS": 0.19, "r²SCAN": 0.1}, "emitted_light_eV": {"HSE06": 0.85, "DD-r²SCAN": 1.15, "HISS": 0.91, "r²SCAN": 0.59}, "its_width_at_0_K_eV": {"HSE06": 0.47, "DD-r²SCAN": 0.48, "HISS": 0.48, "r²SCAN": 0.47}, "absorbed_light_that_frees_the_carrier_eV": {"HSE06": 2.99, "DD-r²SCAN": 3.38, "HISS": 3.23, "r²SCAN": 2.65}, "doubts_on_the_cross_section": "A point charge overstates the repulsion of so heavy or weakly screened a carrier.", "direct_multiphonon_cross_section_at_300_K_cm²": {"HSE06": 1.3e-23, "DD-r²SCAN": "under 1e-24", "HISS": 9.7e-24, "r²SCAN": 1.2e-22}, "in_HSE06": {"coupling_eV_per_u½Å": 0.0054, "coupling_taken_at": "Au_Hf(-5)", "Sommerfeld_factor_at_300_K": 7.9e-07, "coefficient_at_300_K_cm³_per_s": 1.1e-16, "cross_section_cm²": {"150 K": "under 1e-24", "450 K": 2.5e-22}, "its_activation_energy_near_300_K_eV": 0.2}}, "hole_capture": {"reaction": "Au_Hf(-5) + h⁺ → Au_Hf(-4)", "centre": "attractive", "energy_released_eV": {"HSE06": 3.67, "DD-r²SCAN": 4.03, "HISS": 4.4, "r²SCAN": 2.8}, "barrier_on_the_curves_eV": {"DD-r²SCAN": "over 2.5", "HISS": "over 2.5"}, "Marcus's_barrier_eV": {"HSE06": 1.58, "DD-r²SCAN": 1.91, "HISS": 2.26, "r²SCAN": 0.77}, "emitted_light_eV": {"HSE06": 2.63, "DD-r²SCAN": 2.95, "HISS": 3.27, "r²SCAN": 1.82}, "its_width_at_0_K_eV": {"HSE06": 0.46, "DD-r²SCAN": 0.46, "HISS": 0.47, "r²SCAN": 0.44}, "absorbed_light_that_frees_the_carrier_eV": {"HSE06": 4.77, "DD-r²SCAN": 5.18, "HISS": 5.58, "r²SCAN": 3.87}, "doubts_on_the_cross_section": "In HSE06 the capture releases over three times its relaxation energy, where one vibration gives far too little, and other routes usually take over. The coupling along the line is very weak, as it is where symmetry forbids it, so other vibrations, or a band just past the edge, may carry the capture. An attractive centre often captures much faster through its hydrogen-like states.", "direct_multiphonon_cross_section_at_300_K_cm²": {"HSE06": "under 1e-24", "DD-r²SCAN": "under 1e-24", "HISS": "under 1e-24", "r²SCAN": 1.1e-24}, "in_HSE06": {"coupling_eV_per_u½Å": 0.0007, "coupling_taken_at": "Au_Hf(-4)", "Sommerfeld_factor_at_300_K": 45.0}}, "agreement_between_methods": {"the_level_lies": {"in the gap's upper half": "HSE06, DD-r²SCAN, HISS and r²SCAN"}, "the_lower_barrier_on_the_curves_is": {"the electron's": "HSE06, DD-r²SCAN, HISS and r²SCAN"}, "the_electron's_capture_is": {"inverted": "HSE06, DD-r²SCAN, HISS and r²SCAN"}, "the_hole's_capture_is": {"inverted": "HSE06, DD-r²SCAN, HISS and r²SCAN"}, "range_of_λ_among_the_hybrids_as_percent_of_its_mean": 8}, "atoms_in_HSE06": {"orbital_that_takes_the_carrier": "By Löwdin's projections at x = 0.5 and one k-point, which can make like atoms differ, it has 33% on Au1 (mostly s), 13% on Hf1 (mostly d), 8% on Zr1 (mostly d), 7% on O2 (mostly p) and 7% on Zr3 (mostly d), and 2% on the half of the atoms that is furthest from the defect.", "bonds_and_near_distances_that_change_most_Å_from_-4_to_-5": ["Zr1–Au1 3.138 → 2.887", "O2–Au1 2.167 → 2.379", "Hf1–Au1 2.828 → 2.687", "Zr1–O10 2.270 → 2.402", "Zr2–O11 2.720 → 2.602", "Zr3–Au1 3.043 → 2.925"], "columns": "atom | place at x = 0, in Å from the defect's middle | move to x = 1, in Å | moments at x = 0 and 1, in μB | Bader charges likewise", "nearest_atoms": ["O1 | 1.00 0.68 -0.96 | 0.08 0.13 -0.09 | 0.04 0.00 | -1.33 -1.32", "Au1 | -1.02 -0.51 0.85 | 0.22 0.00 -0.06 | 0.34 0.00 | -0.01 -0.45", "Zr1 | 0.61 -1.18 -1.75 | -0.03 0.07 0.07 | 0.05 0.00 | 2.69 2.64", "Hf1 | 0.93 1.54 0.91 | 0.02 -0.01 -0.02 | 0.12 0.00 | 2.67 2.64", "Zr2 | 2.94 1.35 -1.54 | 0.06 0.04 -0.01 | 0.01 0.00 | 2.70 2.69", "O2 | -2.67 0.57 -0.03 | -0.07 -0.02 -0.03 | 0.08 0.00 | -1.26 -1.29", "O3 | 1.76 0.09 -3.08 | -0.03 -0.06 -0.04 | 0.00 0.00 | -1.37 -1.36", "O4 | 2.84 0.65 0.54 | 0.00 0.00 0.01 | 0.00 0.00 | -1.37 -1.38", "O5 | -1.29 -0.29 3.30 | -0.04 -0.02 0.01 | 0.05 0.00 | -1.28 -1.30", "O6 | 1.97 2.98 -0.37 | 0.03 0.05 0.00 | 0.01 0.00 | -1.39 -1.39", "O7 | -0.73 2.57 -0.42 | -0.01 0.00 -0.01 | 0.00 0.00 | -1.39 -1.39", "O8 | -0.44 -2.70 2.19 | -0.02 -0.10 0.03 | 0.06 0.00 | -1.33 -1.34", "O9 | -0.45 -2.68 -0.59 | 0.01 -0.09 -0.04 | 0.04 0.00 | -1.35 -1.35", "Zr3 | 0.52 -1.22 3.38 | -0.04 0.01 -0.06 | 0.06 0.00 | 2.67 2.65", "O10 | 2.18 -2.31 -2.94 | 0.02 -0.03 -0.01 | 0.00 0.00 | -1.37 -1.36", "O11 | 4.85 2.54 -3.06 | -0.03 -0.04 0.02 | 0.00 0.00 | -1.38 -1.39"]}, "curves_in_HSE06": {"columns": "x | Q in u½Å | the cell's energy in eV above its own minimum, of Au_Hf(-4) | of Au_Hf(-5). Brackets mark a point that the curve leaves out, as one charge's electrons are changing their state there or before it, and a dash one that wasn't obtained.", "points": ["-1.85 | -7.18 | 2.556 | (5.053)", "-1.36 | -5.25 | 1.397 | (3.979)", "-0.89 | -3.44 | 0.601 | 2.714", "-0.43 | -1.66 | 0.140 | 1.616", "0.00 | 0.00 | 0.000 | 0.813", "0.25 | 0.97 | 0.047 | 0.464", "0.50 | 1.94 | 0.189 | 0.209", "0.75 | 2.91 | 0.425 | 0.053", "1.00 | 3.88 | 0.756 | 0.000", "1.41 | 5.47 | 1.505 | 0.146", "1.83 | 7.09 | 2.532 | 0.608", "2.25 | 8.71 | 3.828 | 1.409", "2.68 | 10.37 | 5.435 | 2.610"]}, "host_crystal": {"primitive_cell_Å": ["0.0000 5.0511 0.0000", "-0.0077 0.0000 5.0781", "5.2654 0.0000 -0.0080"], "supercell_matrix": [[-2, 1, -1], [1, -2, -1], [-1, -2, 1]], "nearest_image_Å": 12.5, "means_over_directions_in_r²SCAN": {"optical_permittivity": 4.88, "static_permittivity": 23.6, "mean_longitudinal_optical_phonon_meV": 83}, "masses_of_one_band_and_valley_in_HSE06": {"electron": {"density_of_states": 1.8, "harmonic_mean": 1.8}, "hole": {"density_of_states": 2.5, "harmonic_mean": 1.7}}}, "notes_on_the_results": {"notes_with_values_in_HSE06_unless_they_name_another_method": ["This Au_Hf(-4) lies 0.03 eV above the lowest that was found at that charge. The level between the two charges' lowest states is at 3.70 eV from the valence band's edge.", "Au_Hf(-4) is never the lowest charge (a negative U), by at least 0.78 eV: -3 and -5 are equal at 4.48 eV from the valence band's edge.", "In Au_Hf(-5), Au has left its site.", "In HSE06, DD-r²SCAN, HISS and r²SCAN the charge correction of Au_Hf(-5) is large or fits poorly, so the level is less sure."]}, "run_times": ["HSE06 relaxation and search for lower electronic states in our DFT code, 3 runs (144 atoms): 30 to 33 s each on one H100.", "HSE06 in our DFT code: both charges' relaxations, the points of both curves, and the searches for lower electronic states (144 atoms): 220 s on one H100.", "HSE06 relaxation of the perfect supercell, and band edges in the primitive cell, in our DFT code (144 atoms): 24 s on one H200.", "HSE06 electron–phonon couplings with the band edges in our DFT code (144 atoms): 147 s on one H100.", "DD-r²SCAN in our DFT code: both charges' relaxations, the points of both curves, and the searches for lower electronic states (144 atoms): 261 s on one H100.", "DD-r²SCAN relaxation of the perfect supercell, and band edges in the primitive cell, in our DFT code (144 atoms): 24 s on one H200.", "HISS in our DFT code: both charges' relaxations, the points of both curves, and the searches for lower electronic states (144 atoms): 272 s on one H100.", "HISS relaxation of the perfect supercell, and band edges in the primitive cell, in our DFT code (144 atoms): 34 s on one H200.", "r²SCAN in our DFT code: both charges' relaxations, the points of both curves, and the searches for lower electronic states (144 atoms): 1,177 s on 32 vCPUs (AMD EPYC 9755).", "r²SCAN relaxation of the perfect supercell, and band edges in the primitive cell, in our DFT code (144 atoms): 17 s on 32 vCPUs (AMD EPYC)."]}